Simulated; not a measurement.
{"formula": "BeTe", "space_group": "R-3m", "property": "relaxed structure and formation energy", "method": {"name": "r²SCAN+rVV10", "program": "our DFT code", "known_error": "On layered crystals in our tests, it missed measured formation enthalpies by 0.08 eV per atom and volumes by 1.9% on average. Its competing phases and elements may have used any of our builds. Put on one zero, their energies agreed within 0.13 meV per atom in nine of ten, but about one magnetic run in fifty ended in another state."}, "notes": ["A learned potential took the relaxation's first steps, and DFT finished it. No distortion of lower symmetry was looked for, except any that an order of spins or orbitals brings, so the crystal may be unstable against one.", "The values with spin–orbit coupling rest on a further run, with no atom moved. All the others leave it out. In our tests on six compounds, our DFT code and VASP differed by 0.01 eV per atom on average in the coupling's effect on the formation energy.", "The hull is built from a list of measured and predicted phases of these elements, in the same method. Most of those were relaxed by a learned potential and then loosely by DFT, which in a few left the potential's cell as it was.", "The formation energy is relative to hcp Be and trigonal Te.", "The list of phases keeps few compounds that are far from stable, so others may well be bound, and the lowest mixture would then be lower.", "The gap in r²SCAN+rVV10 is typically 20 to 30% too narrow, by our tests.", "With spin–orbit coupling a gap in r²SCAN+rVV10 is usually too narrow, so it needn't be nearer the real one than the gap without."], "structure": {"cell": {"a": 3.949, "c": 22.663}, "sites": [["Be", "6c", 0, 0, 0.2024], ["Te", "6c", 0, 0, 0.0913]], "relaxed_in": "r²SCAN+rVV10", "before_relaxation": {"source": "a calculated one from the Alexandria database", "space_group": "P-3m1", "cell": {"a": 3.966, "c": 24.782}, "sites": [["Be", "2c", 0, 0, 0.1968], ["Be", "2d", "1/3", "2/3", 0.1323], ["Be", "2d", "1/3", "2/3", 0.5323], ["Te", "2c", 0, 0, 0.0952], ["Te", "2d", "1/3", "2/3", 0.2339], ["Te", "2d", "1/3", "2/3", 0.4307]]}}, "values": {"formation_energy_eV_per_atom": -0.334, "energy_above_hull_meV_per_atom": 127, "cohesive_energy_eV_per_atom": 3.53, "band_gap_eV": 2.29, "gap_is_direct": false, "least_direct_gap_eV": 3.05, "density_g_per_cm3": 4.45, "volume_Å3_per_atom": 25.5, "magnetic_order": "none", "formation_energy_with_spin_orbit_eV_per_atom": -0.323, "band_gap_with_spin_orbit_eV": 1.98, "least_direct_gap_with_spin_orbit_eV": 2.75, "dimensions_of_bonding": 2, "is_polar": false, "nearest_neighbours_Å": {"Be–Te": 2.45}, "neighbours": {"Be": "4 Te (3 at 2.45 and 1 at 2.52 Å) [BeTe₄ tetrahedron]", "Te": "4 Be (3 at 2.45 and 1 at 2.52 Å)"}, "shortest_distances_of_other_pairs_Å": {"Be–Be": 2.8}, "lowest_mixture_of_other_formulas": [{"formula": "Be", "share_of_atoms": 0.5}, {"formula": "Te", "share_of_atoms": 0.5}], "energy_above_that_mixture_meV_per_atom": -334}, "measured": ["Measured on BeTe (F-43m): band gap 2.8 eV.", "Measured on BeTe (F-43m): band gap 2.8 eV (indirect).", "Measured on BeTe (F-43m): cohesive energy 661 kJ/mol (heats of formation).", "Measured on BeTe (zincblende, F-43m): density 5.09 g/cm³ (calculated density).", "Measured on BeTe (F-43m): density 5.09 g/cm³.", "Measured on BeTe (zincblende, F-43m): density 5.09 g/cm³ (calculated (X-ray) density).", "Measured on BeTe (F-43m): smallest direct gap 4.1 eV (298 K).", "Measured on BeTe (F-43m): smallest direct gap 4.2 eV."], "notes_on_the_results": {"notes": ["The crystal's relaxation began in space group P-3m1 with 12 atoms in the primitive cell, and ended within 0.03 Å of the higher symmetry of space group R-3m.", "Through its 4 Te, Be shares edges with 3 Be, and corners with 6 Be (Be–Te–Be 107°).", "The strongest bonds, judged by their lengths, form layers, and the shortest contact between those is Te–Te at 4.14 Å.", "The crystal lies 127 meV per atom above another structure of this formula, one from the Materials Project in space group F-43m. That structure has a formation energy of −0.461 eV per atom and 22.4 Å³ per atom, and is listed with 2 atoms in its primitive cell. On its own mesh of k-points, that structure's gap is 2.3 eV in r²SCAN+rVV10. The Materials Project or the COD lists a sample in that space group.", "No moments survive from a start with parallel spins.", "The band gap is indirect, from the zone-boundary point k = (0, 0, 1.5) to the zone-boundary point k = (0, 0.5, 1). The least direct gap lies at the zone-boundary point k = (0, 0, 1.5). Here k is in the reciprocal axes of the conventional cell."]}, "run_times": {"relaxation_and_ground_state": ["The learned potential PET-MAD, first guess at the structure, which DFT may not use (12 atoms): 17 s on 4 vCPUs (AMD EPYC).", "Our DFT code, r²SCAN+rVV10 single point, 3 runs: from 4 s (4 atoms, 64 k-points) to 11 s (12 atoms, 36 k-points, spin-polarised) on 4 vCPUs (AMD EPYC), summing to 21 s.", "Our DFT code, r²SCAN+rVV10 relaxation, 3 runs: from 7 s (4 atoms, 100 k-points, 5 steps) to 14 s (4 atoms, 400 k-points, 5 steps) on 4 vCPUs (AMD EPYC), summing to 35 s.", "Our DFT code, r²SCAN+rVV10 relaxation (12 atoms, 200 k-points, 4 steps): 9 s on 16 vCPUs (AMD EPYC).", "Our DFT code, r²SCAN+rVV10 single point with band energies, 2 runs (4 atoms, 100 k-points): 6 s (bands at 46 k-points) and 7 s (bands at 80 k-points) on 4 vCPUs (AMD EPYC).", "Our DFT code, r²SCAN+rVV10+SOC single point with band energies (4 atoms, 64 k-points, bands at 10 k-points): 7 s on 4 vCPUs (AMD EPYC).", "Our DFT code, r²SCAN+rVV10+SOC single point with band energies (4 atoms, 64 k-points, with a search for the band edges over many further k-points): 5 s on 16 vCPUs (AMD EPYC).", "Together these used 9.9 vCPU-minutes."]}}